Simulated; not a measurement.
{"formula": "Li2AuAs", "space_group": "Cmcm", "property": "band gap", "method": {"name": "HSE06, without phonons or spin–orbit coupling, but for the values that name the coupling", "program": "dft", "known_error": "In our tests HSE06 closed several narrow gaps, of up to 0.3 eV, and an optical one of 0.75 eV. A zero can also be false where the real crystal has a lower symmetry."}, "structure": {"cell": {"a": 7.748, "b": 6.524, "c": 5.571}, "sites": [["Li", "8g", 0.1846, 0.3374, 0.25], ["Au", "4a", 0, 0, 0], ["As", "4c", 0, 0.6808, 0.25]], "relaxed_in": "r²SCAN", "starting_structure": "a calculated one, made by putting other elements into a structure from the Materials Project or the Crystallography Open Database and relaxing it with the learned potential PET-OMat"}, "values": {"band_gap_eV": 0.0, "band_gap_with_spin_orbit_eV": 0.0}, "ground_state": {"method": "r²SCAN", "program": "dft", "energy_above_hull_meV_per_atom": 0, "band_gap_eV": 0.0, "band_gap_with_spin_orbit_eV": 0.0, "magnetic_order": "none"}, "notes_on_the_results": {"notes": ["The valence and conduction bands overlap, by at least 0.26 eV.", "When HSE06 is made self-consistent with spin–orbit coupling, any gap is still under 0.05 eV."]}, "run_times": {"this_property": ["HSE06 single point with band energies (8 atoms, 128 k-points, bands at 4 k-points): 23 s on 16 vCPUs (Intel Xeon).", "HSE06+SOC single point with band energies (8 atoms, 128 k-points, bands at 2 k-points): 1.9 min on 16 vCPUs (Intel Xeon).", "Together these used 37 vCPU-minutes."]}}